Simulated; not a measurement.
{"formula": "CuGaSnS4", "space_group": "I-4", "property": "electric field gradients and quadrupole couplings", "method": {"name": "r²SCAN", "program": "dft", "known_error": "In our tests on 74 crystals, 83 quadrupole couplings of various elements lay typically 10% from the measured ones, and within 25% four times in five, though small ones can be far off."}, "notes": ["The gradients are for atoms at rest. Vzz is the tensor's principal value of largest size. A coupling is the size of eQVzz/h, for the isotope's tabulated quadrupole moment Q (Stone, IAEA, INDC(NDS)-0833, 2021).", "Spin–orbit coupling is left out, which can move the gradients at and beside Sn. In our tests it moved some heavy elements' by next to nothing, and Bi's in Bi₂Se₃ by over half.", "The remaining notes are on the crystal's structure and ground state.", "r²SCAN puts Cu's and Ag's filled d levels too high, so such a compound's gap is typically 0.6 to 1.1 eV too narrow, and can close."], "structure": {"cell": {"a": 5.425, "c": 10.465}, "sites": [["Cu", "2a", 0, 0, 0], ["Ga", "2c", 0, 0.5, 0.25], ["Sn", "2b", 0, 0, 0.5], ["S", "8g", 0.2387, 0.2416, 0.8676]], "relaxed_in": "r²SCAN", "starting_structure": "a calculated one, made by putting other elements into a structure from the Materials Project or the Crystallography Open Database and relaxing it with the learned potential PET-OMat"}, "values": {"sites": {"Cu": {"Vzz_1e21_V_per_m2": 1.38, "asymmetry": 0.0, "Vzz_axis": "along c", "isotope": "63Cu", "quadrupole_coupling_size_MHz": 7.33, "highest_NQR_line_MHz": 3.66}, "Ga": {"Vzz_1e21_V_per_m2": 0.097, "asymmetry": 0.0, "isotope": "69Ga", "quadrupole_coupling_size_MHz": 0.4, "highest_NQR_line_MHz": 0.2}, "Sn": {"Vzz_1e21_V_per_m2": -0.31, "asymmetry": 0.0}, "S": {"Vzz_1e21_V_per_m2": -12.6, "asymmetry": 0.8, "isotope": "33S", "quadrupole_coupling_size_MHz": 21.2, "highest_NQR_line_MHz": 11.7}}}, "ground_state": {"method": "r²SCAN", "program": "dft", "energy_above_hull_meV_per_atom": 32, "magnetic_order": "none"}, "notes_on_the_results": {"notes": ["By Löwdin's projections, Cu's d orbitals hold 9.79 electrons, and dxy + dx²−y² − (dxz + dyz)/2 − dz² is +0.03, with z along the axis of Vzz. These counts move charge from anions to cations, so they compare only between sites with like neighbours, and to about 0.03 electron. A positive imbalance makes Vzz more positive, but uneven p orbitals, which aren't counted, often outweigh it."]}, "run_times": {"this_property": ["r²SCAN single point with electric field gradients (7 atoms, 245 k-points): 11 s on 4 vCPUs (AMD EPYC).", "r²SCAN single point (7 atoms, 245 k-points): 14 s on 4 vCPUs (AMD EPYC).", "Together these used 1.7 vCPU-minutes."]}}